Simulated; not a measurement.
{"property": "capture of carriers at a defect's level", "host": "silicon", "formula": "Si", "space_group": "Fd-3m", "defect": "Se on a site of Si next to Sn on a site of Si", "symbol": "Se_Si–Sn_Si", "level": "(+1/0)", "series": ["Capture at the levels of Se_Si–Sn_Si in silicon", "Capture at the (+1/0) level of Se_Si in silicon, alone and with a neighbouring defect", "Capture at the (+1/0) level of Sn_Si in silicon, alone and with a neighbouring defect"], "method": "Every value is calculated by DFT, and not measured, in our plane-wave PAW DFT code. Each is under its method's name: the screened hybrid HSE06; DD-r²SCAN, which is r²SCAN with a share of 1/ε∞ = 0.089 of unscreened exact exchange; the middle-range hybrid HISS; or plain r²SCAN, whose gap is too narrow. The cell has 216 sites, on r²SCAN's lattice, with a shifted 2×2×2 k-mesh and smooth cutoffs centred on 300 eV (HSE06 and HISS) and 450 eV (DD-r²SCAN and r²SCAN). Each charge's start came from a search of many sites, shapes and spins in r²SCAN and HSE06, on an earlier build. HSE06 relaxed those starts. To find two states that a downhill path joins, one charge's structure is then given the other charge and relaxed. Each method relaxed both states at those spins, and followed each along the line through the minima, with closed shells kept unpolarised. Lower electronic states were searched for at both minima's structures, and not at the other points. The points take a looser SCF tolerance than the default, which moved a test's energy by under 0.2 meV. Where the carrier leaves its orbital on the defect, the difference of the two curves is extended as a straight line. Levels have Kumagai and Oba's correction (Phys. Rev. B 89, 195205), and count from that method's own band edges. Cross-sections follow Alkauskas, Yan and Van de Walle (Phys. Rev. B 90, 075202), on each method's anharmonic curves. All take HSE06's electron–phonon coupling with the bands within 26 meV of the edge, uncorrected for the cell's charge, and a point charge's Sommerfeld factor at HSE06's harmonic mean mass. That analysis is by our own code. There is no spin–orbit coupling, dispersion term, vibrational entropy or narrowing of the gap by vibrations.", "lab_check": {"result": "This kind missed most of the marks that were set before it was compared with measurements. Only its levels passed. The figures are HSE06's, mostly for Si, Ge and GaN, and no gate oxide or silicon nitride was checked.", "levels": "Passed in HSE06 and DD-r²SCAN, and missed in the other two. 55 of 57 were found, and missed by 0.13 eV on average (10% of the gap), and by up to 0.67. DD-r²SCAN's missed by 0.13, HISS's by 0.18 and r²SCAN's by 0.28. Differences within a host missed by 0.14 eV, which is 90% of their mean size, though those over 0.2 eV had the right sign in 93% of pairs. The only three in oxides (Ga₂O₃ and ZnO) were all about 0.4 eV too shallow (34 to 71% of their depth). HSE06's gaps of GaN and AlN are 8% too narrow, and the other hybrids' 5 to 16% too wide. Oxides' gaps may be further off.", "relaxation_energies": "Missed. 20 were too large by 0.17 eV on average (53% of the measured mean), as an offset and not a factor, and the other hybrids' were larger still. In GaN about 0.07 eV of that comes from how the measured ones are defined. Changes within a host were good to 28%, and those over 0.1 eV had the right sign in 96% of pairs. Ten phonon energies were 37% too low, largely as they leave out the ions beyond the cell.", "light": "Missed. All 16 energies were too low, by 0.45 eV on average (17%; DD-r²SCAN's missed by 12% and HISS's by 11%) and by up to 1.3 in ZnO, though changes over 0.2 eV within a host all had the right sign. Ten widths in GaN were within 11% on average, but their order was unreliable.", "cross_sections": "Missed badly. 30 of 44 got a value. The 16 that release under three times their relaxation energy were off by a median factor of 10, and by up to 10⁵. The other 14 were off by a median factor of about 6,000, and by up to 10¹⁰ or more, nearly all too low, as were all 7 at attractive centres.", "barriers": "Missed. The cross-sections' own had a value for only 11, which missed by 0.02 eV on average, or as much as their size. Of the 16 classical barriers on the curves, 8 were under 0.1 eV, and the rest were 0.12 to 2.3 eV. So a high barrier or a small cross-section here doesn't show that the real capture is slow."}, "known_error": "A random sample, of 69 levels of 25 defects, was repeated in HSE06 in a cell about twice as large, at one k-point. In gaps over 2 eV the levels moved by 0.3% of the gap on average, the relaxation energies by 1.5% of their mean and the barriers by 5% of theirs. In narrower gaps those were 1.3%, 7% and 27%, the last mostly in a few cases. Cross-sections typically moved under twofold, but at worst by over 10⁵ (in Ge). By the later, fuller set of those repeats, about one in nine distances between the minima, and one in seven Huang–Rhys factors, moved by 10% or more. Searching 26 crossings in all coordinates changed their barriers by about 20% of their mean, and lowered 5 by over 0.1 eV. In a small cell, VASP's HSE06 repeated 172 sums of the two relaxation energies to 0.3% of their mean in the wider gaps, and to 0.5% in the narrower. In one more it ended in another electronic state, and was 55% higher. A barrier that rests on an extended curve is rough. Searching 61 defects again, with three times the random moves, found a lower state at 7 of their 183 stable charges (4%).", "definitions": "Q is the mass-weighted distance along the straight line from the higher charge's minimum (x = 0) to the lower's (x = 1). A charge's relaxation energy is its energy at the other's structure above its own minimum. Its phonon energy is from the cell's curvature along Q about that minimum, and its Huang–Rhys factor counts the phonons in its relaxation. A barrier on the curves is the least classical energy at which the two states meet, with the carrier at its band's edge. Tunnelling or a crossing off the line can make a real activation energy far lower, and a repulsive centre's field adds to it. Marcus's is (released − λ)²/4λ, for the mean relaxation energy λ, where the two are within twofold. A capture is inverted if it releases more than the final charge's relaxation energy. Light's energies are vertical ones, between the level and that band's edge. They're given where they lie in the gap and both charges keep the carrier on the defect, and don't show that it glows. A width is at half height, for a Gaussian. It takes one vibration along the line for all those in the cell, and so is narrower than they would give wherever soft and stiff ones both take part. A cross-section is for direct capture by many phonons alone, into one final structure, and is the coefficient over √(3kT/m), with the density-of-states mass. It leaves out capture through excited or hydrogen-like states, other vibrations, Auger capture and light, so a real one can be far larger. The carrier is taken to be in its band, though many oxides trap holes by themselves. A host's atom between the sites, with an empty site beside it, has sometimes just swung aside by about 1 Å, with its bonds whole. A small v is a vacancy.", "band_gap_eV": {"HSE06": 1.14, "DD-r²SCAN": 1.15, "HISS": 1.42, "r²SCAN": 0.77}, "level_above_valence_band_eV": {"HSE06": 0.95, "DD-r²SCAN": 0.91, "HISS": 1.23, "r²SCAN": 0.62}, "distance_between_the_minima_u½Å": {"HSE06": 0.41, "DD-r²SCAN": 0.37, "HISS": 0.35, "r²SCAN": 0.33}, "longest_move_of_an_atom_Å": {"HSE06": 0.03, "DD-r²SCAN": 0.02, "HISS": 0.02, "r²SCAN": 0.02}, "states": [{"charge": 1, "net_spin_μB": 1, "structure_in_HSE06": "One Se lies on a 4-fold site of Si, with 3 Si at 2.50 to 2.51 Å and 1 Sn at 2.72 Å. One Sn lies on a 4-fold site of Si, with 3 Si at 2.52 Å and 1 Se at 2.72 Å. Those two atoms are 2.72 Å apart.", "relaxation_energy_eV": {"HSE06": 0.02, "DD-r²SCAN": 0.02, "HISS": 0.02, "r²SCAN": 0.01}, "phonon_energy_meV": {"HSE06": 30, "DD-r²SCAN": 33, "HISS": 34, "r²SCAN": 33}, "Huang_Rhys_factor": {"HSE06": 0.6, "DD-r²SCAN": 0.55, "HISS": 0.52, "r²SCAN": 0.43}}, {"charge": 0, "net_spin_μB": 0, "structure_in_HSE06": "One Se lies on a 4-fold site of Si, with 3 Si at 2.53 Å and 1 Sn at 2.72 Å. One Sn lies on a 4-fold site of Si, with 3 Si at 2.52 Å and 1 Se at 2.72 Å. Those two atoms are 2.72 Å apart.", "relaxation_energy_eV": {"HSE06": 0.02, "DD-r²SCAN": 0.02, "HISS": 0.02, "r²SCAN": 0.01}, "phonon_energy_meV": {"HSE06": 30, "DD-r²SCAN": 32, "HISS": 33, "r²SCAN": 32}, "Huang_Rhys_factor": {"HSE06": 0.58, "DD-r²SCAN": 0.53, "HISS": 0.5, "r²SCAN": 0.42}}], "electron_capture": {"reaction": "Se_Si–Sn_Si(+1) + e⁻ → Se_Si–Sn_Si(0)", "centre": "attractive", "energy_released_eV": {"HSE06": 0.19, "DD-r²SCAN": 0.24, "HISS": 0.19, "r²SCAN": 0.15}, "barrier_rests_on_an_extended_curve_in": "HSE06, DD-r²SCAN, HISS and r²SCAN", "barrier_on_the_curves_eV": {"HSE06": 0.82, "DD-r²SCAN": 1.42, "HISS": 0.78, "r²SCAN": 0.62}, "Marcus's_barrier_eV": {"HSE06": 0.42, "DD-r²SCAN": 0.69, "HISS": 0.43, "r²SCAN": 0.34}, "emitted_light_eV": {"HSE06": 0.17, "DD-r²SCAN": 0.22, "HISS": 0.17, "r²SCAN": 0.14}, "its_width_at_0_K_eV": {"HSE06": 0.05, "DD-r²SCAN": 0.05, "HISS": 0.06, "r²SCAN": 0.05}, "absorbed_light_that_frees_the_carrier_eV": {"HSE06": 0.21, "DD-r²SCAN": 0.26, "HISS": 0.21, "r²SCAN": 0.17}, "no_cross_section": "No usable electron–phonon coupling was obtained."}, "hole_capture": {"reaction": "Se_Si–Sn_Si(0) + h⁺ → Se_Si–Sn_Si(+1)", "centre": "neutral", "energy_released_eV": {"HSE06": 0.95, "DD-r²SCAN": 0.91, "HISS": 1.23, "r²SCAN": 0.62}, "barrier_on_the_curves_eV": {"HSE06": "over 2.5", "DD-r²SCAN": "over 2.5", "HISS": "over 2.5", "r²SCAN": "over 2.5"}, "Marcus's_barrier_eV": {"HSE06": "over 2.5", "DD-r²SCAN": "over 2.5", "HISS": "over 2.5", "r²SCAN": "over 2.5"}, "emitted_light_eV": {"HSE06": 0.93, "DD-r²SCAN": 0.89, "HISS": 1.21, "r²SCAN": 0.61}, "its_width_at_0_K_eV": {"HSE06": 0.06, "DD-r²SCAN": 0.06, "HISS": 0.06, "r²SCAN": 0.05}, "absorbed_light_that_frees_the_carrier_eV": {"HSE06": 0.96, "DD-r²SCAN": 0.93, "HISS": 1.25, "r²SCAN": 0.64}, "doubts_on_the_cross_section": "In HSE06 the capture releases over three times its relaxation energy, where one vibration gives far too little, and other routes usually take over.", "direct_multiphonon_cross_section_at_300_K_cm²": {"HSE06": "under 1e-24", "DD-r²SCAN": "under 1e-24", "HISS": "under 1e-24", "r²SCAN": "under 1e-24"}, "in_HSE06": {"coupling_eV_per_u½Å": 0.0024, "coupling_taken_at": "Se_Si–Sn_Si(+1)", "Sommerfeld_factor_at_300_K": 1.0}}, "agreement_between_methods": {"the_level_lies": {"in the gap's upper half": "HSE06, DD-r²SCAN, HISS and r²SCAN"}, "the_lower_barrier_on_the_curves_is": {"the electron's": "HSE06, DD-r²SCAN, HISS and r²SCAN"}, "the_electron's_capture_is": {"inverted": "HSE06, DD-r²SCAN, HISS and r²SCAN"}, "the_hole's_capture_is": {"inverted": "HSE06, DD-r²SCAN, HISS and r²SCAN"}, "range_of_λ_among_the_hybrids_as_percent_of_its_mean": 3}, "atoms_in_HSE06": {"orbital_that_takes_the_carrier": "By Löwdin's projections at x = 0.5 and one k-point, which can make like atoms differ, it has 12% on Si3 (mostly p), 12% on Si1 (mostly p), 10% on Si2 (mostly p), 8% on Sn1 (mostly p) and 8% on Se1 (mostly s), and 19% on the half of the atoms that is furthest from the defect.", "bonds_and_near_distances_that_change_most_Å_from_+1_to_0": ["Si3–Se1 2.506 → 2.528", "Si2–Se1 2.505 → 2.526", "Si1–Se1 2.504 → 2.525", "Si3–Si8 2.341 → 2.328", "Si3–Si7 2.341 → 2.328", "Si9–Si2 2.341 → 2.328"], "columns": "atom | place at x = 0, in Å from the defect's middle | move to x = 1, in Å | moments at x = 0 and 1, in μB", "nearest_atoms": ["Se1 | -0.79 -0.79 0.79 | -0.01 -0.01 0.01 | 0.05 0.00", "Sn1 | 0.79 0.79 -0.79 | -0.01 -0.01 0.01 | 0.06 0.00", "Si1 | -2.16 -2.16 -0.79 | -0.01 -0.01 -0.02 | 0.10 0.00", "Si2 | 0.79 -2.16 2.16 | 0.02 -0.01 0.01 | 0.10 0.00", "Si3 | -2.16 0.79 2.16 | -0.01 0.02 0.01 | 0.11 0.00", "Si4 | 2.16 -0.83 -2.16 | -0.01 0.00 0.01 | 0.01 0.00", "Si5 | -0.83 2.16 -2.16 | 0.00 -0.01 0.01 | 0.01 0.00", "Si6 | 2.16 2.16 0.83 | -0.01 -0.01 0.00 | 0.01 0.00", "Si7 | -0.66 2.06 3.43 | -0.01 0.00 0.00 | 0.02 0.00", "Si8 | -3.43 2.06 0.66 | 0.00 0.00 0.01 | 0.02 0.00", "Si9 | 2.06 -3.43 0.66 | 0.00 0.00 0.01 | 0.02 0.00"]}, "curves_in_HSE06": {"columns": "x | Q in u½Å | the cell's energy in eV above its own minimum, of Se_Si–Sn_Si(+1) | of Se_Si–Sn_Si(0). Brackets mark a point that the curve leaves out, as one charge's electrons are changing their state there or before it, and a dash one that wasn't obtained.", "points": ["-12.02 | -4.88 | 2.610 | (2.839)", "-8.82 | -3.58 | 1.400 | (1.614)", "-5.75 | -2.33 | 0.598 | 0.770", "-2.77 | -1.12 | 0.139 | 0.243", "0.00 | 0.00 | 0.000 | 0.017", "0.50 | 0.20 | 0.005 | 0.004", "1.00 | 0.41 | 0.018 | 0.000", "3.84 | 1.56 | 0.269 | 0.141", "6.85 | 2.78 | 0.854 | 0.601", "9.92 | 4.03 | 1.782 | 1.399", "13.16 | 5.34 | 3.117 | 2.596"]}, "host_crystal": {"primitive_cell_Å": ["0.0000 2.7221 -2.7221", "-2.7221 -2.7221 0.0000", "0.0000 2.7221 2.7221"], "supercell_matrix": [[-3, -6, -3], [-3, 0, 3], [-3, 0, -3]], "nearest_image_Å": 16.3, "means_over_directions_in_HSE06": {"optical_permittivity": 11.22, "static_permittivity": 11.2}, "masses_of_one_band_and_valley_in_HSE06": {"electron": {"density_of_states": 0.32, "harmonic_mean": 0.26}, "hole": {"density_of_states": 0.57, "harmonic_mean": 0.22}}}, "run_times": ["HSE06 relaxation and search for lower electronic states in our DFT code, 3 runs (216 atoms): 31 to 43 s each on one H100.", "HSE06 in our DFT code: both charges' relaxations, the points of both curves, and the searches for lower electronic states (216 atoms): 283 s on one H100.", "HSE06 relaxation of the perfect supercell, and band edges in the primitive cell, in our DFT code (216 atoms): 23 s on one H200.", "HSE06 electron–phonon couplings with the band edges in our DFT code (216 atoms): 239 s on one H100.", "DD-r²SCAN in our DFT code: both charges' relaxations, the points of both curves, and the searches for lower electronic states (216 atoms): 643 s on one H100.", "DD-r²SCAN relaxation of the perfect supercell, and band edges in the primitive cell, in our DFT code (216 atoms): 22 s on one H200.", "HISS in our DFT code: both charges' relaxations, the points of both curves, and the searches for lower electronic states (216 atoms): 287 s on one H100.", "HISS relaxation of the perfect supercell, and band edges in the primitive cell, in our DFT code (216 atoms): 29 s on one H100.", "r²SCAN in our DFT code: both charges' relaxations, the points of both curves, and the searches for lower electronic states (216 atoms): 3,194 s on 32 vCPUs (AMD EPYC 9755).", "r²SCAN relaxation of the perfect supercell, and band edges in the primitive cell, in our DFT code (216 atoms): 46 s on 32 vCPUs (AMD EPYC)."]}